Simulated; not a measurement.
{"material": "amorphous Tb₀.₈Si₀.₂O₁.₆ on SiGe", "family": "amorphous insulators on silicon, germanium and other cubic channels", "design": {"channel": "SiGe", "host": "Tb", "guest": "Si", "share": 0.2, "nitrogen": 0}, "what": "one cell of amorphous Tb₀.₈Si₀.₂O₁.₆", "formula": "Tb32O64Si8", "method": "Quenched from the melt with the learned potential PET-MAD, which also gave the vibrations, and relaxed with its cell in r²SCAN (our DFT code). The gap with vibrations is from one snapshot, so its difference from the gap at rest is noisy. A gap is at Γ. It passes over one filled level for every 20 anions, and up to as many empty ones that are spread over fewer than ten atoms. The optical permittivity is from r²SCAN in VASP.", "check_against_measurements": {"summary": "This method failed its check, against internal photoemission from one group on 12 channels and photoemission from seven groups on silicon. Between channels, a change in the insulator's conduction edge over the channel's valence edge was 0.68 eV off (root mean square), where 0.5 was allowed and predicting no change gives 0.70. A change of insulator was 0.69 eV off for electrons, against 0.64, and 0.87 for holes, against 0.92. Without silica, both were about twice as far off as predicting no change. Against internal photoemission, the conduction edges of insulators other than silica lay 0.5 eV too low on silicon, on average, and 0.5 eV too high on germanium. Barriers for holes were 0.7 eV too high on average, and Al₂O₃'s and HfO₂'s on silicon 0.9 to 2.3 eV too high. Nine of the alloy channels weren't compared, SiGe among them. The channel's gap, which the barrier for electrons subtracts, is unchecked, as are the density, the permittivity and the bonds.", "properties": {}}, "known_limit": "Where our DFT code holds a lanthanide's 4f shell in the core, it uses pslibrary's PAW files with an added f projector. That projector was set by agreement with VASP, so a repeat in VASP isn't wholly independent.", "caveats": ["The learned potential treated Tb as Y. DFT has Tb with its 4f shell in the core, so the edges leave out any 4f levels.", "By our own rule, a cell is partly crystallised if its cations' strongest Bragg peak is over half a perfect crystal's. Glassy ones have 0.15 to 0.4 of it, and some lie between.", "The hybrid's gaps of these glasses can miss those of real films by about 2 eV either way. Silica's is 9.9 eV against a measured 8.9 (Afanas'ev and Stesmans, 2000)."], "quench_ps": 14.1, "partly_crystallised": false, "density_g_cm3": 6.952, "optical_permittivity_zz": 3.495, "gap_ev": {"r2scan": 3.95, "hse06": 4.979, "dielectric_dependent_pbe0": 6.036, "dielectric_dependent_pbe0_with_vibrations": 5.356}, "cations": {"Si": {"anions_around": 4.0, "median_bond_angstrom": 1.636}, "Tb": {"anions_around": 6.469, "median_bond_angstrom": 2.312}}, "largest_force_left_ev_angstrom": 0.029, "structure_from_learned_potential": {"lattice_angstrom": [[11.476, 0.0, 0.0], [0.0, 11.476, 0.0], [0.0, 0.0, 11.476]], "sites_fractional": [["O", 0.395, 0.7782, 0.9668], ["Tb", 0.9177, 0.4051, 0.2873], ["Tb", 0.4269, 0.1342, 0.3467], ["Tb", 0.5792, 0.7711, 0.8733], ["O", 0.7368, 0.403, 0.3897], ["O", 0.0318, 0.9357, 0.5148], ["O", 0.0485, 0.0912, 0.3262], ["Tb", 0.1561, 0.2712, 0.4002], ["Si", 0.0946, 0.1955, 0.6902], ["Tb", 0.1191, 0.9778, 0.8635], ["O", 0.3259, 0.4567, 0.5892], ["O", 0.09, 0.343, 0.2195], ["Tb", 0.9852, 0.4913, 0.6083], ["Tb", 0.1578, 0.3999, 0.8848], ["O", 0.2341, 0.5372, 0.996], ["O", 0.7141, 0.9007, 0.8731], ["O", 0.176, 0.7137, 0.2515], ["O", 0.3173, 0.1774, 0.5001], ["Tb", 0.0312, 0.6921, 0.3845], ["O", 0.1345, 0.5896, 0.5181], ["Tb", 0.6128, 0.0663, 0.8428], ["Si", 0.385, 0.9063, 0.0278], ["O", 0.2452, 0.4493, 0.3757], ["O", 0.4026, 0.9013, 0.5553], ["O", 0.3884, 0.6375, 0.2152], ["Tb", 0.7185, 0.5181, 0.7742], ["O", 0.7781, 0.1367, 0.9438], ["Tb", 0.5874, 0.0024, 0.5483], ["O", 0.2106, 0.1302, 0.7429], ["Tb", 0.2553, 0.6746, 0.8681], ["O", 0.9931, 0.8772, 0.298], ["O", 0.1296, 0.7925, 0.9355], ["Tb", 0.5885, 0.9188, 0.1763], ["O", 0.2128, 0.9317, 0.3866], ["O", 0.6759, 0.5926, 0.2584], ["O", 0.5624, 0.5786, 0.9213], ["O", 0.3444, 0.3438, 0.8272], ["Tb", 0.846, 0.9599, 0.9877], ["O", 0.9951, 0.3681, 0.4573], ["O", 0.6164, 0.5812, 0.4786], ["O", 0.1833, 0.2277, 0.9691], ["Tb", 0.3368, 0.7793, 0.3268], ["Tb", 0.7324, 0.2679, 0.5331], ["O", 0.8187, 0.381, 0.672], ["Tb", 0.2364, 0.5149, 0.1888], ["O", 0.8936, 0.6133, 0.4749], ["Si", 0.0742, 0.9617, 0.3809], ["O", 0.4609, 0.1315, 0.7371], ["O", 0.388, 0.7153, 0.7208], ["Si", 0.391, 0.855, 0.6908], ["O", 0.6448, 0.7584, 0.0905], ["O", 0.8386, 0.5767, 0.9389], ["Tb", 0.1271, 0.1738, 0.1371], ["O", 0.5866, 0.4091, 0.1004], ["O", 0.9148, 0.7826, 0.0428], ["O", 0.6268, 0.6699, 0.7046], ["O", 0.8001, 0.1028, 0.4728], ["O", 0.863, 0.6273, 0.7046], ["O", 0.536, 0.212, 0.9551], ["Tb", 0.7543, 0.7001, 0.5628], ["O", 0.5109, 0.9693, 0.0008], ["O", 0.7468, 0.0121, 0.153], ["O", 0.5397, 0.2259, 0.2205], ["O", 0.9615, 0.3716, 0.9342], ["O", 0.3721, 0.3872, 0.1442], ["Tb", 0.5339, 0.6043, 0.1153], ["Tb", 0.8159, 0.6464, 0.1314], ["Tb", 0.0808, 0.8252, 0.1182], ["Tb", 0.88, 0.9955, 0.6331], ["O", 0.9912, 0.1209, 0.7573], ["O", 0.3518, 0.6439, 0.4689], ["Si", 0.2619, 0.5342, 0.4871], ["Tb", 0.6999, 0.2373, 0.0894], ["O", 0.7373, 0.1286, 0.6975], ["Si", 0.8493, 0.4405, 0.9804], ["O", 0.2623, 0.901, 0.7332], ["Tb", 0.5092, 0.3939, 0.9069], ["O", 0.0925, 0.1587, 0.556], ["O", 0.5561, 0.196, 0.5078], ["O", 0.3859, 0.8931, 0.1699], ["Si", 0.4965, 0.3596, 0.1996], ["Tb", 0.8559, 0.2477, 0.8084], ["O", 0.5399, 0.9735, 0.3592], ["Tb", 0.2362, 0.0174, 0.5714], ["O", 0.9642, 0.5994, 0.2361], ["O", 0.0359, 0.005, 0.0468], ["O", 0.8238, 0.4445, 0.1161], ["O", 0.8434, 0.232, 0.2192], ["O", 0.9563, 0.8947, 0.7954], ["O", 0.5107, 0.9059, 0.7477], ["Tb", 0.4207, 0.2813, 0.6339], ["O", 0.5551, 0.4195, 0.7074], ["O", 0.0755, 0.3317, 0.7154], ["O", 0.2672, 0.1708, 0.2597], ["Tb", 0.964, 0.7075, 0.8487], ["Tb", 0.3492, 0.1619, 0.8958], ["Si", 0.6409, 0.5028, 0.3623], ["O", 0.5202, 0.4359, 0.3197], ["O", 0.7386, 0.8862, 0.5666], ["O", 0.282, 0.9907, 0.9818], ["Tb", 0.8556, 0.0708, 0.3], ["O", 0.7376, 0.374, 0.9158], ["O", 0.0999, 0.5805, 0.7915], ["Tb", 0.4784, 0.5813, 0.6136]]}, "structure_after_r2scan": {"lattice_angstrom": [[11.802, 0.01, -0.018], [0.01, 11.294, -0.183], [-0.018, -0.183, 11.354]], "sites_fractional": [["O", 0.3827, 0.7764, 0.9765], ["Tb", 0.9261, 0.4421, 0.3051], ["Tb", 0.373, 0.0996, 0.2957], ["Tb", 0.5648, 0.7676, 0.8804], ["O", 0.742, 0.3796, 0.3715], ["O", 0.0376, 0.9241, 0.5106], ["O", 0.0548, 0.1082, 0.3359], ["Tb", 0.1595, 0.2815, 0.3947], ["Si", 0.0908, 0.1932, 0.6847], ["Tb", 0.1102, 0.9856, 0.8758], ["O", 0.3285, 0.4548, 0.5936], ["O", 0.0879, 0.3859, 0.2225], ["Tb", 0.9913, 0.4918, 0.6164], ["Tb", 0.1522, 0.4032, 0.89], ["O", 0.2128, 0.5549, 0.0051], ["O", 0.7025, 0.8927, 0.8786], ["O", 0.1838, 0.7164, 0.2744], ["O", 0.3339, 0.1841, 0.4683], ["Tb", 0.0412, 0.7168, 0.4047], ["O", 0.1417, 0.5913, 0.5234], ["Tb", 0.6105, 0.0593, 0.8349], ["Si", 0.378, 0.9119, 0.0287], ["O", 0.2579, 0.4526, 0.3772], ["O", 0.4011, 0.8805, 0.5526], ["O", 0.3984, 0.6543, 0.2243], ["Tb", 0.7184, 0.5153, 0.7836], ["O", 0.7686, 0.1331, 0.9391], ["Tb", 0.5761, 0.9905, 0.5368], ["O", 0.195, 0.1254, 0.7506], ["Tb", 0.246, 0.68, 0.8662], ["O", 0.0111, 0.8956, 0.2945], ["O", 0.1209, 0.7975, 0.9365], ["Tb", 0.5845, 0.9276, 0.175], ["O", 0.2253, 0.9602, 0.3903], ["O", 0.683, 0.586, 0.2739], ["O", 0.5751, 0.5766, 0.936], ["O", 0.3329, 0.3548, 0.8425], ["Tb", 0.842, 0.9578, 0.9821], ["O", 0.9962, 0.3649, 0.4624], ["O", 0.6256, 0.5462, 0.4909], ["O", 0.1661, 0.222, 0.962], ["Tb", 0.351, 0.7929, 0.3478], ["Tb", 0.7503, 0.2573, 0.5283], ["O", 0.8193, 0.3776, 0.676], ["Tb", 0.2446, 0.5279, 0.1957], ["O", 0.9046, 0.6021, 0.464], ["Si", 0.0876, 0.9803, 0.3883], ["O", 0.4203, 0.1186, 0.6985], ["O", 0.3968, 0.7098, 0.7353], ["Si", 0.3905, 0.8473, 0.6926], ["O", 0.6416, 0.7579, 0.1082], ["O", 0.8485, 0.5711, 0.9411], ["Tb", 0.0792, 0.2046, 0.1263], ["O", 0.5983, 0.3879, 0.106], ["O", 0.9072, 0.7835, 0.0388], ["O", 0.6299, 0.6673, 0.7073], ["O", 0.8265, 0.0951, 0.4649], ["O", 0.8608, 0.6263, 0.7012], ["O", 0.5209, 0.2048, 0.9274], ["Tb", 0.7539, 0.6846, 0.5559], ["O", 0.506, 0.9611, 0.9972], ["O", 0.7392, 0.0275, 0.1552], ["O", 0.5113, 0.2057, 0.211], ["O", 0.9644, 0.3588, 0.9513], ["O", 0.3914, 0.4083, 0.1269], ["Tb", 0.5408, 0.5937, 0.135], ["Tb", 0.8095, 0.6542, 0.1322], ["Tb", 0.0707, 0.8034, 0.1284], ["Tb", 0.8746, 0.9831, 0.6246], ["O", 0.9837, 0.1179, 0.7328], ["O", 0.3582, 0.6454, 0.4795], ["Si", 0.268, 0.5371, 0.4939], ["Tb", 0.7203, 0.2323, 0.0995], ["O", 0.7407, 0.117, 0.6944], ["Si", 0.8559, 0.4367, 0.99], ["O", 0.2669, 0.8948, 0.7351], ["Tb", 0.5006, 0.3931, 0.9137], ["O", 0.1208, 0.1632, 0.5504], ["O", 0.5807, 0.1875, 0.517], ["O", 0.3765, 0.9208, 0.1737], ["Si", 0.4968, 0.3462, 0.1935], ["Tb", 0.8553, 0.2418, 0.8076], ["O", 0.5164, 0.9464, 0.3577], ["Tb", 0.2708, 0.0396, 0.5856], ["O", 0.9652, 0.6484, 0.2344], ["O", 0.0222, 0.0106, 0.0512], ["O", 0.8303, 0.4518, 0.1274], ["O", 0.8838, 0.2252, 0.1959], ["O", 0.9438, 0.9, 0.8045], ["O", 0.5087, 0.9055, 0.7432], ["Tb", 0.4407, 0.2802, 0.6068], ["O", 0.5529, 0.4169, 0.7189], ["O", 0.0688, 0.3304, 0.7188], ["O", 0.2357, 0.192, 0.23], ["Tb", 0.9596, 0.7092, 0.8499], ["Tb", 0.3357, 0.1646, 0.8841], ["Si", 0.6467, 0.4822, 0.3623], ["O", 0.5247, 0.4253, 0.3165], ["O", 0.7317, 0.8744, 0.549], ["O", 0.2813, 0.9947, 0.975], ["Tb", 0.877, 0.0621, 0.2875], ["O", 0.7474, 0.3694, 0.9253], ["O", 0.0927, 0.5793, 0.7877], ["Tb", 0.4834, 0.5754, 0.6199]]}, "run_times": ["r²SCAN and HSE06 on the channel's crystal in our DFT code (8 atoms): 40 s on 16 vCPUs (AMD EPYC).", "melt, quench and vibrations of the glass with PET-MAD, 6 runs (104 atoms): 1,886 to 2,023 s each on 4 vCPUs (AMD EPYC).", "r²SCAN relaxation of the glass in our DFT code, 6 runs (104 atoms): 145 to 637 s each on 16 vCPUs (AMD EPYC, Intel Xeon).", "levels of the glass in our DFT code, once with HSE06 and twice with dielectric-dependent PBE0, 6 runs (104 atoms): 287 to 531 s each on 16 vCPUs (Intel Xeon).", "melt and quench of the insulator on the channel with PET-MAD, 10 runs (221 atoms): 1,000 to 1,328 s each on 16 vCPUs (AMD EPYC).", "r²SCAN relaxation of the stack in our DFT code, 10 runs (221 atoms): 140 to 437 s each on 16 vCPUs (AMD EPYC, Intel Xeon)."]}